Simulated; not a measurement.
{"formula": "BaLaMg2", "space_group": "P4/mmm", "property": "electric field gradients and quadrupole couplings", "method": {"name": "r²SCAN", "program": "dft", "known_error": "These runs use the DFT code's usual PAW data, as the ground state did."}, "notes": ["The gradients are for atoms at rest. Vzz is the tensor's principal value of largest size. A coupling is the size of eQVzz/h, for the isotope's tabulated quadrupole moment Q (Stone, IAEA, INDC(NDS)-0833, 2021).", "The gradients are those of the magnetic state, whose order, uneven filling of the orbitals or slight distortion can give a site a gradient or an asymmetry that the structure's symmetry forbids. Where it makes a site's atoms differ, the largest is given. An NQR line leaves out the hyperfine field of that order, which would split it."], "caution": "Some of these results are doubtful; see the notes after them.", "values": {"sites": {"Ba": {"Vzz_1e21_V_per_m2": -4.6, "asymmetry": 0.0, "isotope": "137Ba", "quadrupole_coupling_size_MHz": 26.3, "highest_NQR_line_MHz": 13.1}, "La": {"Vzz_1e21_V_per_m2": 6.96, "asymmetry": 0.0, "Vzz_axis": "along c", "isotope": "139La", "quadrupole_coupling_size_MHz": 34.7, "highest_NQR_line_MHz": 7.43}, "Mg": {"Vzz_1e21_V_per_m2": -0.16, "asymmetry": 0.0, "isotope": "25Mg", "quadrupole_coupling_size_MHz": 0.761, "highest_NQR_line_MHz": 0.228}}}, "structure": {"cell": {"a": 4.169, "c": 8.406}, "sites": [["Ba", "1a", 0, 0, 0], ["La", "1b", 0, 0, 0.5], ["Mg", "2h", 0.5, 0.5, 0.2869]], "relaxed_in": "r²SCAN", "starting_structure": "a calculated one from the Alexandria database"}, "ground_state": {"method": "r²SCAN", "program": "dft", "energy_above_hull_meV_per_atom": null, "magnetic_order": "ferromagnetic", "kind_of_order_is_decided_in_this_method": false}, "notes_on_the_results": {"notes": ["At Ba and Mg, a coarser mesh of k-points may change the gradient by up to a quarter, or by 0.04 × 10²¹ V/m² where it is small.", "The remaining notes are on the crystal's structure and ground state.", "The magnetic order is undecided, since the lowest states are too close to rank with confidence. DFT often gives a metal weak moments that the real one lacks, so this one's may not be real.", "We don't give the energy above the hull, which is in doubt."]}, "run_times": {"this_property": ["r²SCAN single point with electric field gradients (4 atoms, 7,056 k-points, spin-polarised): 53 s on 16 vCPUs (Intel Xeon).", "r²SCAN single point with electric field gradients on a coarser k-mesh as a check (4 atoms, 2,700 k-points, spin-polarised): 3.3 min on 4 vCPUs (Intel Xeon).", "Together these used 27 vCPU-minutes."]}}